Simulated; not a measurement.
{"formula": "Ba2AuP3", "space_group": "Fmmm", "property": "band gap", "method": {"name": "HSE06, without phonons or spin–orbit coupling", "program": "dft", "known_error": "In our tests HSE06 closed several narrow gaps, of up to 0.3 eV, and an optical one of 0.75 eV. A zero can also be false where the real crystal has a lower symmetry."}, "caution": "The crystal's structure or ground state is in some doubt; see the notes after the results.", "structure": {"cell": {"a": 8.813, "b": 9.539, "c": 15.068}, "sites": [["Ba", "8f", 0.25, 0.25, 0.25], ["Ba", "8g", 0.2135, 0, 0], ["Au", "8i", 0, 0, 0.337], ["P", "8i", 0, 0, 0.1809], ["P", "16m", 0, 0.207, 0.4293]], "relaxed_in": "r²SCAN+rVV10", "starting_structure": "a calculated one from the Alexandria database"}, "values": {"band_gap_eV": 0.0, "sizes_of_the_largest_moments_within_atomic_spheres_μB": {"P": 0.21}}, "ground_state": {"method": "r²SCAN+rVV10", "program": "dft", "energy_above_hull_meV_per_atom": 121, "band_gap_eV": 0.0, "band_gap_with_spin_orbit_eV": 0.0, "magnetic_order": "antiferromagnetic", "kind_of_order_is_decided_in_this_method": false}, "notes_on_the_results": {"notes": ["The remaining notes are on the crystal's structure and ground state.", "Another structure of this formula, one built by analogy with a form of Ba₂PdP₃, in space group P2_1/c, lies 121 meV per atom below the crystal.", "The magnetic order is undecided, since the lowest states are too close to rank with confidence. Only some starts reach its moments, and DFT often gives such a metal moments that the real one lacks, so this one's may not be real."]}, "run_times": {"this_property": ["HSE06 single point with band energies (24 atoms, 3×3×3 k-mesh, bands at 11 k-points, spin-polarised): 65 s on 32 vCPUs (Intel Xeon)."]}}